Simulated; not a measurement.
{"material": "amorphous La₂O₃", "defect": "interstitial K", "method": "These results are calculated by density functional theory, in the hybrid HSE06 unless a key names another functional. The film is modelled by 6 periodic cells, with no surface, which were chosen from 9 for a low energy and a wide gap. First the learned potential PET-MAD-S 1.6 quenched them from the melt at about 400 K/ps, with springs to keep hot anions from pairing. r²SCAN then aged each by keeping whichever of over 100 local disturbances lowered it, and r²SCAN+rVV10 relaxed it to zero stress. Plain r²SCAN then relaxed its atoms once more. Each site is a random hollow of a cell. The film only relaxes about the defect, and isn't melted or annealed with it, so an impurity that was there during growth may be bonded otherwise. The search can move the defect by a bond or more, and to another place at each charge. Our plane-wave PAW DFT code relaxed each charge at fixed volume and spin, first in r²SCAN (500 eV) from distorted starts and from the neighbouring charges' structures, and then in HSE06 (450 eV) from the best of those, at Γ. Spin–orbit coupling and zero-point motion are left out. Charged cells have Kumagai and Oba's correction, and vertical levels that of Gake et al., both in our own code, with the film's dielectric constants from perturbation theory in r²SCAN, at Γ in one to three of its cells.", "known_error": "In our tests, mostly on vacancies, H and main-group guests in oxides and nitrides, a site's thermodynamic level in HSE06 moved by 0.05 eV in VASP at the same structures (root mean square), by 0.2 in a cell four times as large, and by 0.2 with 60% more starts, which moved a mean of six sites by 0.1. Most hardly moved, and a few by 1 eV or more. Those starts moved HSE06's vertical levels by 0.4 eV, and formation energies in both HSE06 and r²SCAN by 0.2, apart from two sites in Si₃N₄. Where we compared them, HSE06's gaps of such cells lay from about 1.5 eV under measured ones (SiO₂ and AlN) to about 1 over (Nb₂O₅), so whether a level near an edge is in a real film's gap isn't settled.", "check_against_measurements": "In HSE06, eleven vertical levels in amorphous oxides were 0.9 eV from measured absorption, photoemission and detrapping energies (root mean square), which misses our bar of 0.6, though an absorption also has the attraction that these leave out. The error in a change was 1.2 eV, against 2.1 for predicting none. HSE06's thermodynamic levels in two silicate glasses failed against redox potentials in melts: under 80% of pairs were in order, and changes were worse than predicting none. A melt compensates each charge and these cells don't, and the errors follow the defect's charge, by about 1 eV for each unit.", "definitions": "A level is the Fermi level at which two relaxed charges are equal in energy, whatever barrier lies between them. A vertical level keeps the atoms of its first charge, and has no attraction between electron and hole. Each method's edges are its own highest filled and lowest empty levels of the same cell with nothing added. They can be tail states, and they and the film's own traps can lie on the miscoordinated atoms that a fast quench leaves. U is the level at which a charge gains an electron less that at which it loses one. It is given only at sites where every carrier is on or beside the defect, and the spin on the K changes in both steps with no bond between anions made or broken, so its mean needn't be the difference of the mean levels. A carrier counts as spread if under about half of it lies in a sphere of 15 atoms' volume. So small a cell can't hold a shallow, hydrogen-like state. A state with no unpaired electron is spin-restricted. Each method has its own state of each charge, which is the lowest that it found, except that one with a spread carrier has to be 0.7 eV lower to count, and one with a carrier trapped elsewhere 0.5 eV. Charges that weren't tried can be lower, as the film itself can trap further carriers. A bond is any contact within 0.45 Å of the covalent radii's sum that no third atom bridges at over 80°. Formation energies have the Fermi level at the method's own valence edge, and exchange atoms with bcc K. They leave out what the glass itself gained, where undoing the defect shows a gain. If the K held all the change, its formal valence would be the charge. An atom's spin or share is that in its Voronoi cell.", "charges_tried": ["+1", "0"], "site": "4 of 6", "place_angstrom": [3.17, 0.27, 4.03], "the_host_cells_atoms_by_number_of_bonds_in_r2scan": {"La": {"5": 1, "6": 29, "7": 12}, "O": {"3": 2, "4": 48, "5": 13}}, "structure_before_relaxing_made_from_the_r2scan_host": {"lattice_angstrom": [[11.757, 0.444, 0.135], [0.454, 12.668, -0.64], [0.139, -0.635, 12.331]], "positions_angstrom": {"La1": [8.71, 5.43, 1.19], "La2": [9.55, 11.95, 7.87], "La3": [7.86, 2.36, 2.75], "La4": [1.95, 3.36, 6.98], "La5": [11.93, 8.4, 2.04], "La6": [4.25, 1.99, 0.21], "La7": [7.84, 1.66, 11.31], "La8": [10.74, 0.7, 5.07], "La9": [5.92, 7.7, 11.26], "La10": [7.96, 8.59, 8.49], "La11": [1.58, 0.22, 9.69], "La12": [5.89, 8.88, 5.01], "La13": [4.77, 3.44, 4.09], "La14": [8.48, 4.96, 9.33], "La15": [11.64, 6.86, 7.69], "La16": [9.58, 9.23, 5.08], "La17": [0.75, 4.05, 10.49], "La18": [1.77, 1.39, 3.23], "La19": [6.97, 2.6, 7.31], "La20": [8.02, 5.66, 5.15], "La21": [7.64, 12.29, 4.85], "La22": [10.27, 7.35, 11.23], "La23": [2.16, 4.77, 1.53], "La24": [5.25, -0.96, 9.1], "La25": [11.74, 10.65, 10.45], "La26": [5.3, 6.48, 2.18], "La27": [1.14, 10.42, 6.13], "La28": [3.4, 10.69, 11.77], "La29": [4.45, 4.34, 10.56], "La30": [5.99, 12.09, 1.92], "La31": [3.02, 10.23, 2.89], "La32": [3.41, 8.79, 8.27], "La33": [8.03, 10.83, 11.3], "La34": [2.44, 7.03, 4.78], "La35": [10.4, 11.67, 1.53], "La36": [8.1, 8.89, 1.88], "La37": [10.56, 2.59, 7.92], "La38": [-0.41, 4.47, 4.18], "La39": [3.42, 0.09, 6.18], "La40": [2.16, 7.85, -0.99], "La41": [11.33, 1.46, 12.9], "La42": [5.42, 6.02, 7.64], "O43": [1.22, 5.28, 5.9], "O44": [2.26, 9.37, 10.19], "O45": [12.27, 3.6, 2.28], "O46": [11.42, 0.79, 2.72], "O47": [8.13, 8.54, 11.21], "O48": [9.83, 7.42, 1.35], "O49": [8.14, 11.16, 1.25], "O50": [3.04, 2.19, 5.17], "O51": [7.15, 7.37, 3.6], "O52": [9.23, 4.46, 3.45], "O53": [9.61, 6.99, 8.87], "O54": [2.68, 3.68, -0.59], "O55": [0.21, 11.49, 8.22], "O56": [11.57, 2.82, 5.55], "O57": [4.14, 5.89, 12.44], "O58": [7.67, 10.12, 3.98], "O59": [8.8, 4.18, 7.06], "O60": [11.78, 2.26, 10.63], "O61": [3.45, 11.12, 7.32], "O62": [9.78, 4.99, 11.3], "O63": [6.14, 4.03, 8.84], "O64": [3.19, -0.22, 2.12], "O65": [0.87, 6.11, 3.08], "O66": [4.05, 6.95, 9.64], "O67": [11.14, 9.86, 0.01], "O68": [1.39, 9.01, 4.0], "O69": [4.2, 7.62, 6.37], "O70": [7.09, 7.39, 6.56], "O71": [13.69, 14.31, 7.12], "O72": [5.5, 10.52, 0.1], "O73": [5.76, 9.51, 9.17], "O74": [6.49, 4.34, 2.66], "O75": [6.12, 1.35, 4.09], "O76": [7.22, -0.28, 10.12], "O77": [0.99, 5.61, 12.44], "O78": [6.4, 1.03, 0.96], "O79": [5.87, 2.76, 11.55], "O80": [8.88, 1.02, 6.71], "O81": [3.78, -0.25, 10.81], "O82": [12.29, 7.08, 9.96], "O83": [5.61, 0.5, 7.2], "O84": [6.84, 6.63, 9.42], "O85": [1.34, 8.31, 6.98], "O86": [6.98, 7.05, 0.62], "O87": [3.42, 2.74, 2.22], "O88": [8.81, 0.43, 3.86], "O89": [9.71, -0.54, 12.38], "O90": [10.12, 6.95, 5.48], "O91": [10.69, 11.2, 5.74], "O92": [6.01, 4.39, 5.95], "O93": [0.95, -0.69, 11.87], "O94": [3.63, 5.39, 3.43], "O95": [8.66, 2.35, 9.26], "O96": [4.29, 8.31, 3.43], "O97": [7.96, 10.53, 6.83], "O98": [9.0, 3.03, 0.78], "O99": [5.02, 11.23, 4.12], "O100": [2.27, 9.46, 0.83], "O101": [10.22, 9.7, 2.94], "O102": [9.67, 10.15, 9.38], "O103": [11.62, 4.51, 8.41], "O104": [2.73, 4.11, 9.02], "O105": [1.92, 11.98, 4.32], "K106": [3.17, 0.27, 4.03]}}, "gap_in_hse06_ev": 4.81, "gap_in_r2scan_ev": 3.78, "levels": [{"charges": "+1/0", "above_valence_edge_in_hse06_ev": 3.94, "below_conduction_edge_in_hse06_ev": 0.87, "above_valence_edge_in_r2scan_ev": 3.2, "notes_on_hse06": ["Here a carrier lies mainly on the film's atoms beyond the defect's first neighbours at charge 0, in a trap that the film has anyway or that the defect made."]}], "states_in_hse06": [{"charge": "+1", "unpaired_electrons": 0, "lowest_of_the_charges_tried_at_fermi_levels": "below 3.94 eV", "formation_energy_in_r2scan_ev": -0.01, "correction_included_in_hse06_ev": 0.18, "bonds_of_the_added_K": "O at 2.46, O at 2.49, O at 2.52, O at 2.54, O at 2.55, O at 2.62 Å", "unpaired_electrons_tried_in_either_method": [0], "starts": {"HSE06": 1, "r²SCAN": 8}, "largest_force_ev_per_angstrom": 0.019, "relaxed_positions_of_atoms_that_moved_over_0.15_angstrom": {"La3": [7.76, 2.35, 2.86], "La4": [2.05, 3.48, 7.11], "La6": [4.28, 1.95, 0.41], "La7": [8.0, 1.71, 11.17], "La8": [10.58, 0.56, 5.02], "La13": [4.74, 3.8, 4.21], "La18": [1.56, 1.49, 3.42], "La19": [6.94, 2.63, 7.13], "La24": [5.21, -0.84, 9.28], "La26": [5.29, 6.61, 2.11], "La28": [3.26, 10.68, 11.88], "La29": [4.57, 4.22, 10.63], "La30": [6.18, 11.42, 1.8], "La33": [8.23, 10.71, 11.1], "La36": [8.26, 8.7, 1.89], "La37": [10.57, 2.68, 7.67], "La39": [3.29, 0.15, 6.44], "O47": [8.19, 8.46, 10.98], "O48": [9.94, 7.28, 1.33], "O49": [8.22, 10.89, 1.02], "O50": [3.11, 2.28, 5.34], "O54": [2.83, 3.67, -0.46], "O56": [11.55, 2.71, 5.39], "O57": [4.29, 5.95, 12.32], "O58": [7.59, 10.18, 3.77], "O60": [11.91, 2.28, 10.92], "O61": [3.39, 11.23, 7.51], "O64": [3.04, -0.33, 2.22], "O71": [13.76, 14.45, 7.27], "O72": [5.4, 10.34, 0.04], "O73": [5.86, 9.59, 9.05], "O75": [6.51, 1.99, 4.8], "O78": [6.13, 0.91, 1.66], "O79": [5.95, 2.55, 11.59], "O81": [3.73, -0.23, 11.01], "O87": [3.34, 2.76, 2.4], "O88": [8.67, 0.27, 3.78], "O92": [5.97, 4.63, 5.98], "O94": [3.61, 5.57, 3.37], "O95": [8.8, 2.34, 9.16], "O96": [4.34, 8.46, 3.37], "O97": [8.08, 10.55, 6.64], "O99": [5.06, 11.36, 4.24], "O100": [2.16, 9.4, 0.92], "O104": [2.78, 4.18, 9.16], "O105": [1.9, 12.02, 4.47], "K106": [4.54, 0.96, 3.74]}}, {"charge": "0", "unpaired_electrons": 1, "carriers": "some trapped elsewhere in the film", "lowest_of_the_charges_tried_at_fermi_levels": "above 3.94 eV", "formation_energy_in_r2scan_ev": 3.19, "bonds_of_the_added_K": "O at 2.44, O at 2.52, O at 2.52, O at 2.56, O at 2.57, O at 2.58 Å", "atoms_with_most_spin": [{"atom": "La4", "spin": 0.23, "from_the_added_atom_angstrom": 5.0, "bonds": "O at 2.31, O at 2.32, O at 2.32, O at 2.45, O at 2.56 Å"}, {"atom": "La42", "spin": 0.19, "from_the_added_atom_angstrom": 6.5, "bonds": "O at 2.31, O at 2.34, O at 2.45, O at 2.48, O at 2.57, O at 2.58 Å"}, {"atom": "La13", "spin": 0.15, "from_the_added_atom_angstrom": 3.0, "bonds": "O at 2.33, O at 2.33, O at 2.39, O at 2.52, O at 2.56, O at 2.64 Å"}, {"atom": "La34", "spin": 0.1, "from_the_added_atom_angstrom": 6.5, "bonds": "O at 2.34, O at 2.35, O at 2.43, O at 2.44, O at 2.48, O at 2.64 Å"}], "unpaired_electrons_tried_in_either_method": [1], "starts": {"HSE06": 2, "r²SCAN": 13}, "largest_force_ev_per_angstrom": 0.016, "relaxed_positions_of_atoms_that_moved_over_0.15_angstrom": {"La3": [7.68, 2.34, 2.85], "La4": [2.06, 3.54, 7.15], "La6": [4.34, 1.98, 0.42], "La7": [8.02, 1.7, 11.18], "La8": [10.58, 0.54, 5.02], "La12": [5.92, 8.95, 4.89], "La13": [4.71, 3.89, 4.28], "La18": [1.6, 1.45, 3.44], "La19": [6.95, 2.65, 7.11], "La20": [8.1, 5.81, 5.19], "La21": [7.5, 12.28, 4.93], "La24": [5.2, -0.81, 9.29], "La26": [5.33, 6.63, 2.01], "La28": [3.26, 10.7, 11.83], "La30": [6.07, 11.23, 1.8], "La33": [8.13, 10.74, 11.15], "La34": [2.26, 6.92, 4.96], "La36": [8.28, 8.66, 1.98], "La37": [10.57, 2.7, 7.68], "La39": [3.3, 0.19, 6.45], "La41": [11.27, 1.35, 13.02], "O43": [0.99, 5.19, 5.92], "O47": [8.12, 8.51, 10.9], "O48": [9.96, 7.24, 1.37], "O49": [8.16, 10.82, 1.06], "O50": [3.08, 2.28, 5.31], "O54": [2.89, 3.67, -0.38], "O56": [11.53, 2.66, 5.36], "O57": [4.34, 5.99, 12.24], "O60": [11.88, 2.26, 10.96], "O61": [3.37, 11.27, 7.53], "O64": [3.05, -0.4, 2.24], "O68": [1.51, 8.95, 4.06], "O69": [4.15, 7.91, 6.15], "O70": [7.04, 7.52, 6.47], "O71": [13.8, 14.47, 7.29], "O72": [5.47, 10.55, -0.26], "O73": [5.79, 9.6, 8.93], "O74": [6.3, 4.36, 2.56], "O75": [6.48, 2.01, 4.83], "O77": [1.14, 5.57, 12.47], "O78": [6.14, 0.88, 1.64], "O79": [5.98, 2.57, 11.53], "O81": [3.7, -0.18, 11.01], "O83": [5.54, 0.54, 7.38], "O86": [7.12, 7.07, 0.54], "O87": [3.34, 2.76, 2.43], "O88": [8.66, 0.28, 3.79], "O90": [10.09, 7.16, 5.63], "O92": [6.18, 4.67, 5.92], "O93": [0.83, -0.81, 11.89], "O94": [3.64, 5.74, 3.35], "O96": [5.01, 9.01, 2.66], "O97": [8.12, 10.6, 6.67], "O99": [5.15, 11.42, 4.34], "O104": [2.64, 4.19, 9.29], "O105": [1.94, 11.98, 4.48], "K106": [4.59, 0.97, 3.69]}}]}